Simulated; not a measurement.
{"material": "amorphous Ti₁₈Si₉Te₇₃ oxide", "family": "optical oxide films and glasses", "design": {"base": "Te", "second": "Ti", "second_percent": 18, "third": "Si", "third_percent": 9, "fourth": null, "fourth_percent": 0}, "nominal_atomic_percent": {"O": 66.67, "Si": 3.0, "Te": 24.33, "Ti": 6.0}, "method": "One cell of this glass, which learned potentials quenched from the melt and DFT then relaxed. One cell's values scatter about the glass's. Springs kept the hot anions from pairing. So fast a quench leaves more disorder than a real glass has, and the composition may really crystallise or unmix. VASP then calculated the cells in r²SCAN+rVV10 at one k-point, without spin. A cell counts as relaxed if no force is over 0.15 eV/Å. A learned potential proposes how the ions follow a strain or a field, and directions in which it slides are pinned. That can leave one cell's modulus a fifth too high. The moduli are Voigt's averages, an upper bound. Neighbours are counted within 1.32 times the cation's usual distance to its three nearest anions, and their means are over the cations. The mean bond length averages each kind of bond's median. The formation energy is from the elements' crystals and molecules, whose runs had their own cutoff and k-meshes, with no correction. The electrons' responses are plain r²SCAN's. The spectrum is of independent electrons on a finer mesh, with the empty bands raised by HSE06's shift. Tauc's line is fitted where α is 30,000 to 200,000 per cm, and no gap is given where it ends well below the cells' lowest transitions. The index is at 633 nm, from ε∞ in a finite field, with that spectrum's dispersion.", "check_against_measurements": {"summary": "Against measurements on dense films and bulk glasses of oxides and oxynitrides, this method's mean error, and its root-mean-square error in a change, were: density 1% low and 5% (45 cases); Young's modulus 18% low and 21% (29 cases); index 1% high and 3% (34 cases); dielectric constant κ 3% low and 37% (76 cases); Tauc gap 13% low and 23% (31 cases, and 1 with no value). Over amorphous materials of all sorts, they were 1% high and 2% for 50 bond lengths, and 1% high and 13% for 53 coordination numbers. No formation energy or thermal conductivity was compared.", "properties": {"density": {"bar": "met", "least_change_taken_as_resolved": "12%"}, "Young's modulus": {"bar": "missed, with an error in a change of 21% (23% among films), against a bar of 11% and 64% for predicting no change", "least_change_taken_as_resolved": "26%"}, "refractive index": {"bar": "missed, with an error in a change of 4.1% among films, against a bar of 3.5% and 19% for predicting no change", "least_change_taken_as_resolved": "7%"}, "dielectric constant κ": {"bar": "missed, with an error in a change of 37% (45% among films), against a bar of 15% and 90% for predicting no change", "least_change_taken_as_resolved": "57%"}, "Tauc gap": {"bar": "missed, with an error in a change of 23%, against a bar of 9% and 39% for predicting no change", "least_change_taken_as_resolved": "26%"}, "mean bond length": {"bar": "missed, with an error in a change of 2.7% among films, against a bar of 2% and 22% for predicting no change", "least_change_taken_as_resolved": "4%"}, "mean coordination number": {"bar": "missed, with an error in a change of 13% (15% among films), against a bar of 10% and 69% for predicting no change", "least_change_taken_as_resolved": "17%"}}}, "atoms_in_the_cell": {"O": 66, "Si": 3, "Te": 24, "Ti": 6}, "density_g_per_cm3": 5.117, "youngs_modulus_gpa": 54.357, "mean_coordination": 4.303, "mean_bond_length_angstrom": 1.916, "formation_energy_ev_per_atom": -1.664, "static_dielectric_constant": 25.4, "refractive_index": 2.192, "tauc_gap_ev": 3.589, "bulk_modulus_gpa": 41.935, "shear_modulus_gpa": 21.168, "electronic_dielectric_constant": 4.529, "hse06_gap_between_levels_at_gamma_ev": 3.803, "failures": [], "structure_from_the_learned_potential": {"cubic_cell_side_angstrom": 11.207, "positions_angstrom": {"O": [[7.631, 8.212, 9.353], [8.42, 4.838, 7.678], [8.01, 6.186, 1.825], [2.134, 6.464, 9.583], [7.102, 3.065, 5.794], [0.931, 2.796, 9.115], [2.009, 1.042, 10.995], [6.313, 8.622, 3.351], [10.032, 8.408, 2.443], [9.491, 6.543, 9.847], [0.552, 2.446, 6.41], [8.045, 3.832, 0.373], [2.749, 4.424, 7.852], [8.931, 10.773, 2.05], [3.226, 6.851, 6.842], [4.121, 10.494, 8.059], [10.528, 2.169, 0.602], [8.528, 10.651, 8.332], [9.564, 9.181, 11.011], [10.61, 1.012, 8.166], [8.53, 7.11, 4.813], [2.506, 9.299, 6.115], [3.012, 4.155, 10.53], [1.43, 9.348, 3.644], [5.348, 3.843, 8.906], [10.989, 5.236, 4.73], [10.553, 10.139, 6.716], [10.216, 4.254, 2.145], [7.255, 2.02, 8.472], [1.856, 0.989, 2.505], [8.785, 1.047, 10.453], [8.735, 2.016, 3.738], [4.258, 0.625, 3.719], [2.867, 4.999, 4.099], [0.623, 7.598, 0.368], [5.219, 10.181, 5.609], [0.692, 2.865, 3.972], [2.117, 0.85, 7.877], [3.131, 8.383, 0.334], [11.186, 5.078, 8.255], [10.744, 0.293, 3.862], [8.924, 0.942, 6.046], [6.18, 7.281, 6.967], [5.902, 6.205, 4.484], [1.521, 7.063, 2.672], [0.748, 10.249, 1.193], [0.453, 4.722, 10.998], [3.83, 2.961, 2.438], [8.731, 9.732, 4.87], [1.573, 10.131, 9.662], [8.937, 7.94, 7.154], [8.378, 4.611, 4.123], [0.513, 7.707, 7.227], [5.813, 5.29, 11.041], [4.362, 10.554, 10.656], [4.145, 1.721, 9.615], [5.21, 6.509, 2.056], [6.504, 1.642, 0.028], [6.934, 0.13, 3.649], [3.946, 8.025, 3.89], [6.991, 10.146, 0.199], [4.571, 10.146, 1.986], [5.036, 8.216, 9.337], [5.139, 4.616, 6.572], [5.033, 1.531, 6.83], [2.973, 2.685, 5.232]], "Si": [[5.363, 7.326, 3.437], [9.58, 0.112, 7.298], [0.808, 1.788, 7.88]], "Te": [[0.442, 11.162, 10.804], [2.128, 7.758, 4.406], [1.288, 4.131, 5.395], [3.793, 0.04, 6.357], [6.275, 8.841, 8.103], [3.707, 0.956, 1.94], [2.258, 6.674, 0.288], [1.177, 0.973, 4.325], [0.496, 3.495, 1.234], [7.288, 6.028, 5.827], [6.564, 5.017, 1.52], [4.263, 5.587, 7.975], [4.684, 3.301, 10.626], [5.009, 9.032, 0.326], [8.931, 2.915, 5.357], [9.541, 4.738, 9.146], [4.22, 3.666, 4.198], [9.658, 5.782, 3.259], [7.077, 0.489, 9.702], [9.544, 8.338, 9.122], [8.347, 2.045, 0.875], [8.366, 9.112, 1.289], [10.014, 8.556, 5.688], [2.189, 8.291, 7.752]], "Ti": [[3.14, 0.214, 9.517], [8.803, 0.071, 3.874], [0.514, 8.616, 1.99], [5.548, 10.301, 3.774], [6.067, 2.849, 7.36], [1.517, 4.527, 9.254]]}}, "structure_relaxed_by_dft": {"cubic_cell_side_angstrom": 11.337, "positions_angstrom": {"O": [[7.765, 8.444, 9.482], [8.689, 5.17, 7.636], [8.112, 6.198, 1.897], [2.204, 6.505, 9.728], [7.167, 3.066, 5.944], [0.936, 2.825, 9.237], [2.09, 1.052, 11.151], [6.343, 8.707, 3.396], [10.198, 8.514, 2.376], [9.707, 6.828, 9.862], [0.578, 2.507, 6.523], [8.175, 3.852, 0.396], [2.734, 4.466, 7.971], [9.032, 10.859, 2.11], [3.267, 6.895, 6.936], [4.159, 10.638, 8.122], [10.627, 2.236, 0.671], [8.71, 10.784, 8.431], [9.669, 9.395, 11.135], [10.776, 1.017, 8.222], [8.585, 7.131, 5.036], [2.595, 9.395, 6.23], [3.066, 4.158, 10.644], [1.449, 9.392, 3.67], [5.384, 3.841, 9.011], [11.109, 5.259, 4.76], [10.689, 10.287, 6.711], [10.351, 4.406, 2.154], [7.224, 1.951, 8.528], [1.827, 1.055, 2.583], [8.904, 1.116, 10.527], [8.691, 1.991, 3.822], [4.233, 0.553, 3.759], [2.84, 5.036, 4.117], [0.726, 7.712, 0.359], [5.191, 10.263, 5.614], [0.615, 2.89, 4.069], [2.145, 0.875, 8.004], [3.238, 8.465, 0.338], [0.04, 5.172, 8.413], [10.81, 0.364, 3.889], [9.019, 0.94, 6.132], [6.373, 7.205, 7.176], [5.901, 6.341, 4.619], [1.505, 7.098, 2.694], [0.815, 10.374, 1.21], [0.456, 4.754, 11.139], [3.893, 2.95, 2.532], [8.841, 9.822, 4.883], [1.658, 10.28, 9.827], [9.038, 8.221, 7.286], [8.485, 4.6, 4.164], [0.555, 7.828, 7.256], [5.912, 5.283, 11.211], [4.459, 10.663, 10.732], [4.201, 1.72, 9.712], [5.343, 6.534, 2.103], [6.617, 1.678, 11.286], [6.985, 0.052, 3.691], [3.945, 8.058, 3.811], [7.111, 10.309, 0.274], [4.657, 10.249, 1.96], [5.144, 8.297, 9.364], [5.07, 4.583, 6.65], [5.011, 1.507, 6.815], [2.944, 2.728, 5.253]], "Si": [[5.418, 7.386, 3.479], [9.736, 0.122, 7.361], [0.838, 1.818, 7.988]], "Te": [[0.537, 11.313, 10.964], [2.146, 7.779, 4.37], [1.238, 4.16, 5.469], [3.766, 11.284, 6.397], [6.406, 8.87, 8.167], [3.675, 1.025, 2.033], [2.346, 6.779, 0.273], [1.106, 1.01, 4.382], [0.459, 3.578, 1.264], [7.324, 6.013, 5.923], [6.649, 5.049, 1.564], [4.263, 5.596, 8.053], [4.736, 3.292, 10.721], [5.089, 9.199, 0.352], [8.963, 2.893, 5.422], [9.671, 5.039, 9.195], [4.201, 3.748, 4.301], [9.719, 5.814, 3.348], [7.206, 0.492, 9.827], [9.668, 8.659, 9.212], [8.461, 2.072, 0.845], [8.477, 9.241, 1.275], [10.088, 8.676, 5.771], [2.228, 8.35, 7.816]], "Ti": [[3.214, 0.193, 9.594], [8.855, 0.047, 3.902], [0.549, 8.716, 1.979], [5.573, 10.381, 3.779], [6.019, 2.788, 7.43], [1.549, 4.537, 9.416]]}}, "run_times": ["melt and quench on the learned potential PET-MAD-S 1.6 (with VASP's single points, to correct its pressure), 6 runs (99 to 102 atoms): 4,023 to 10,634 s each on 4 vCPUs (AMD EPYC, Intel Xeon).", "r²SCAN+rVV10 relaxation in VASP, 6 runs (99 to 102 atoms): 638 to 6,025 s each on 16 vCPUs (AMD EPYC, Intel Xeon).", "r²SCAN response to a field in VASP, 4 runs (99 to 102 atoms): 1,333 to 1,956 s each on 16 vCPUs (AMD EPYC, Intel Xeon).", "r²SCAN+rVV10 force constants in VASP, 4 runs (99 to 102 atoms): 480 to 849 s each on 16 vCPUs (AMD EPYC, Intel Xeon).", "r²SCAN+rVV10 elastic constants in VASP, 6 runs (99 to 102 atoms): 716 to 1,315 s each on 16 vCPUs (AMD EPYC, Intel Xeon).", "HSE06 levels in VASP, 4 runs (99 to 102 atoms): 132 to 246 s each on 16 vCPUs (AMD EPYC, Intel Xeon).", "r²SCAN optical spectrum in VASP, 4 runs (99 to 102 atoms): 394 to 888 s each on 16 vCPUs (AMD EPYC, Intel Xeon)."]}